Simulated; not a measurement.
{"formula": "BaBeSiO4", "space_group": "Cm", "property": "effective masses", "method": {"name": "r²SCAN without spin–orbit coupling or phonons, as the bare bands' conductivity masses, averaged over each edge's carriers at 300 K", "program": "The DFT code and BoltzTraP2 26.3.1", "known_error": "In our tests against HSE06 with spin–orbit coupling, r²SCAN's mean masses were 8% off for the electrons of 12 semiconductors and 13% off for the holes of nine, which were mostly too light."}, "notes": ["A carrier's mass is the harmonic mean over directions.", "The distance to the next band is the least at one k-point, among the states within 0.1 eV of the edge.", "Coordinates of k are in the reciprocal axes of the conventional cell.", "The remaining notes are on the crystal's structure and ground state.", "A real form can lie above another if it is made at high pressure or temperature. DFT can also misrank two forms, as r²SCAN puts rutile above anatase, and hcp Co above bcc.", "The gap in r²SCAN is typically 20 to 30% too narrow, by our tests."], "structure": {"cell": {"a": 8.804, "b": 5.241, "c": 5.024, "beta": 124.39}, "sites": [["Ba", "2a", 0, 0, 0], ["Be", "2a", 0.2711, 0, 0.7694], ["Si", "2a", 0.5198, 0, 0.5183], ["O", "2a", 0.3432, 0, 0.1457], ["O", "2a", 0.452, 0, 0.7595], ["O", "4b", 0.1458, 0.2491, 0.5878]], "relaxed_in": "r²SCAN", "starting_structure": "a calculated one from the Materials Project"}, "values": {"electron_mass_mₑ": 0.52, "electron_masses_by_direction_mₑ": {"at 11° from c": 0.46, "across that direction": 0.56}, "electron_density_of_states_mass_mₑ": 0.51, "effective_density_of_conduction_states_at_300_K_per_cm3": 9.3e+18, "conduction_bottom_at": "Γ", "distance_to_the_next_conduction_band_eV": 2.24, "hole_mass_mₑ": 2.0, "hole_masses_by_direction_mₑ": {"along b": 1.0, "at 7° from a": 2.3, "at 7° from the normal to the ab plane": 18}, "hole_density_of_states_mass_mₑ": 3.9, "effective_density_of_valence_states_at_300_K_per_cm3": 2e+20, "valence_top_at": "zone-boundary point k = (0, 0, 0.5)", "distance_to_the_next_valence_band_eV": 0.04}, "ground_state": {"method": "r²SCAN", "program": "dft", "energy_above_hull_meV_per_atom": 8, "magnetic_order": "none"}, "notes_on_the_results": {"notes": ["The remaining notes are on the crystal's structure and ground state.", "The crystal lies 8 meV per atom above another structure of this formula, one from our own calculations in space group P6_3."]}, "run_times": {"this_property": ["r²SCAN single point with band energies, 5 runs (7 atoms, 105 k-points): from 18 s (bands at 150 k-points) to 28 s (bands at 320 k-points) on 4 vCPUs (AMD EPYC), summing to 1.9 min.", "BoltzTraP2, band interpolation and Boltzmann transport (7 atoms, 3 bands, 662 irreducible k-points): 8 s on 4 vCPUs (AMD EPYC).", "Together these used 8.1 vCPU-minutes."]}}